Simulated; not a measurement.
{"formula": "GaAlN2", "space_group": "P3m1", "property": "point defect", "of": {"defect": "interstitial H"}, "method": {"name": "HSE06 supercell at one k-point, with the atoms held where r²SCAN left them after a search in PBEsol, and corrected for its size", "program": "VASP 6.6.1, with our DFT code for the band gap and the permittivities, and pydefect 0.10.1 for the correction", "known_error": "Hydrogen's levels were 0.09 eV from measured ones on average in eight semiconductors, though in wide gaps it came out deep where a shallow state is also seen."}, "notes": ["Charges from +1 to −1 were calculated, in a supercell of 64 atoms whose images lie 9.8 Å apart. There, at one mean-value k-point, away from Γ, VASP relaxed twelve defect structures with PBEsol, and then, with r²SCAN, the best at each charge that the defect held. A relaxation stops, often at its first step in the second functional, once it is predicted to gain under 4 meV more in the first or 8 meV in the second, and that gain is counted. One that runs out of steps may have up to 50 meV left. The size correction (after Kumagai and Oba) uses a static permittivity of 8.6 to 9.7 by axis.", "Only its likeliest places were calculated, so a lower one may have been missed. Only the nearest neighbours are listed, so longer bonds may be left out.", "The remaining notes are on the crystal's structure and ground state.", "The gap in r²SCAN is typically 20 to 30% too narrow, by our tests."], "caution": "Some of these results are doubtful; see the notes after them.", "structure": {"cell": {"a": 3.143, "c": 5.093}, "sites": [["Ga", "1a", 0, 0, 0], ["Al", "1b", "1/3", "2/3", 0.498], ["N", "1a", 0, 0, 0.3851], ["N", "1b", "1/3", "2/3", 0.8698]], "relaxed_in": "r²SCAN", "starting_structure": "a calculated one from the Materials Project"}, "values": {"host_band_gap_eV": 4.21, "stable_charges": [1, -1], "transition_levels": [{"charges": "+1/-1", "above_valence_band_eV": 2.77, "below_conduction_band_eV": 1.44}]}, "ground_state": {"method": "r²SCAN", "program": "our DFT code", "energy_above_hull_meV_per_atom": 8, "magnetic_order": "none"}, "notes_on_the_results": {"notes": ["VASP then ran HSE06 on four of the defect's structures and on the perfect cell, with the atoms held. Those are the states that were stable in r²SCAN or might become so, and the hybrid hasn't tested any other charge. The valence-band top is the perfect cell's highest level, moved by r²SCAN's step from its k-point to the true top, and the gap of 4.2 eV is HSE06's by our DFT code.", "As the Fermi level rises through the gap, the defect's charge goes from +1 to −1. (+1/−1) lies 2.77 eV above the valence-band top and 1.44 eV below the conduction-band bottom. It takes more than one electron at once (negative U), and there the charge 0 lies 0.84 eV higher.", "Counting from the valence-band top, the study from r²SCAN's energies, in the same gap, has (+1/−1) at 2.75 eV.", "At a charge of +1, it has 1 N at 1.04 Å. At a charge of −1, it has 3 Al at 1.76 Å.", "HSE06 often makes so wide a gap too narrow, by a few tenths of an eV or, in the widest, by over 2 eV, so levels may lie further from one edge or both than is given, and one just inside the true gap may be missed."]}, "run_times": {"this_property": ["Our DFT code, r²SCAN single point (4 atoms, 243 k-points): 3 s on 4 vCPUs (AMD EPYC 9R45).", "Our DFT code, HSE06 single point (4 atoms, 144 k-points): 5 s on 16 vCPUs (AMD EPYC).", "Our DFT code, r²SCAN single point with band energies (4 atoms, 450 k-points, bands at 4 k-points): 4 s on 4 vCPUs (AMD EPYC).", "Our DFT code, r²SCAN DFPT Γ-point phonons, permittivity and Born charges with their ground state (4 atoms, 243 k-points, further k-points of its own for the field's response): 25 s on 4 vCPUs (Intel Xeon Platinum 8259CL).", "pydefect, finite-size charge corrections, 18 runs: 2 to 3 s each on 4 vCPUs (Intel Xeon), summing to 41 s.", "Its runs, timed or not, include those on the perfect crystal, and the semilocal search for the defect's structures."]}}